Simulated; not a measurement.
{"formula": "CuGeO3", "space_group": "P2_1/c", "property": "surface energy and band edges", "of": {"face": "(1 0 -2)", "termination": "O, with CuGeO at 0.92 Å beneath it as cut"}, "method": {"name": "r²SCAN on a slab, with HSE06 for the band edges that are marked so", "program": "dft", "known_error": "Magnets with a gap are untested, and on ten faces of other crystals ionisation energies were on average 0.8 eV too low in r²SCAN and 0.4 eV off in HSE06, and up to 1.7 and 1.1 too low."}, "notes": ["The slab was started in the crystal's magnetic order, and no other was tried at the face.", "The moments are sizes, for each element's outermost atoms, however deep those lie. Each is within a sphere whose radius is about 0.4 of its atom's shortest bond, so a change in that bond at the face changes the value by that alone.", "The slab's atoms weren't shaken in DFT, so any distortion that orders the orbitals at the face may have been missed. In our tests with a U on six faces whose ions have a choice of orbitals, shaking lowered two surface energies, by 12 and 23%.", "The slab is bare and stoichiometric. A learned potential (PET-OMat) chose its cut and starting positions, from which r²SCAN relaxed it, with its middle held. A reconstruction may have been missed.", "The remaining notes are on the crystal's structure and ground state.", "A real form can lie above another if it is made at high pressure or temperature. DFT can also misrank two forms, as r²SCAN puts rutile above anatase, and hcp Co above bcc.", "r²SCAN can choose the wrong magnetic order, or give one to a crystal that really has none."], "caution": "The crystal's structure or ground state is in some doubt; see the notes after the results.", "structure": {"cell": {"a": 4.854, "b": 6.745, "c": 6.254, "beta": 93.64}, "sites": [["Cu", "2a", 0, 0, 0], ["Cu", "2c", 0, 0, 0.5], ["Ge", "4e", 0.4966, 0.2026, 0.2534], ["O", "4e", 0.1517, 0.1133, 0.2541], ["O", "4e", 0.3286, 0.697, 0.5004], ["O", "4e", 0.3421, 0.0449, 0.6837]], "relaxed_in": "r²SCAN", "starting_structure": "a calculated one from the Materials Project", "slab": {"atoms": 120, "thickness_A": 16.2, "surface_cell": {"a": 6.74, "b": 11.21, "gamma": 90.0}}}, "values": {"surface_energy_J_per_m2": 0.68, "ionisation_energy_eV": 6.68, "electron_affinity_eV": 5.5, "ionisation_energy_hse06_eV": 7.93, "electron_affinity_hse06_eV": 4.56, "gap_at_face_eV": 1.19, "tensile_surface_stress_averaged_over_directions_N_per_m": 1.1, "outer_atoms_move_out_from_slab_middle_A": {"O": -0.26}, "moment_within_spheres_of_topmost_atoms_μB": {"Cu": 0.65}, "their_moment_within_spheres_in_the_crystal_μB": {"Cu": 0.67}}, "ground_state": {"method": "r²SCAN", "program": "dft", "energy_above_hull_meV_per_atom": 80, "magnetic_order": "antiferromagnetic", "kind_of_order_is_decided_in_this_method": false}, "notes_on_the_results": {"notes": ["Relaxing forms new Cu–O bonds of 1.94 Å in place of severed ones.", "The cut breaks 5.3 Cu–O (1.91 Å) and 5.3 Ge–O (1.85 Å) bonds per nm², besides 5.3 Cu–O (2.68 Å) contacts, for the two new faces together.", "The remaining notes are on the crystal's structure and ground state.", "Another structure of this formula, a measured one (COD 1539510) in space group Pmma, lies 44 meV per atom below the crystal.", "The magnetic order is undecided, since the lowest states are too close to rank with confidence.", "Without a U, the gap in r²SCAN of a compound with moments on an open d shell can be several times too narrow."]}, "run_times": {"this_property": ["The learned potential PET-OMat, first guess at the structure, which DFT may not use (40 atoms): 16 s on 4 vCPUs (AMD EPYC).", "The learned potential PET-OMat, screening and relaxations of candidate slabs, 5 runs: from 9 s (at most 96 atoms) to 17 min (at most 196 atoms, 8 faces) on 16 vCPUs (AMD EPYC), summing to 34 min.", "r²SCAN relaxation in a fixed cell, 6 runs (spin-polarised, cell with vacuum): from 68 s (80 atoms, 6 k-points, 6 steps) to 11 min (120 atoms, 12 k-points, 5 steps) on 16 vCPUs (AMD EPYC), summing to 25 min.", "r²SCAN relaxation in a fixed cell (200 atoms, 12 k-points, spin-polarised, cell with vacuum, 5 steps): 13 min on 32 vCPUs (AMD EPYC).", "r²SCAN single point, 10 runs (spin-polarised): from 14 s (40 atoms, 30 k-points) to 16 min (120 atoms, 30 k-points, cell with vacuum) on 16 vCPUs (AMD EPYC), summing to 30 min.", "r²SCAN single point (200 atoms, 30 k-points, spin-polarised, cell with vacuum): 24 min on 32 vCPUs (Intel Xeon).", "r²SCAN single point with band energies, 3 runs (spin-polarised): from 17 s (40 atoms, 24 k-points, bands at 1 k-point) to 6.8 min (120 atoms, 25 k-points, bands at 16 k-points, cell with vacuum) on 16 vCPUs (AMD EPYC), summing to 11 min.", "r²SCAN single point with band energies (200 atoms, 30 k-points, bands at 14 k-points, spin-polarised, cell with vacuum): 29 min on 32 vCPUs (Intel Xeon).", "HSE06 single point with band energies (40 atoms, 24 k-points, bands at 2 k-points, spin-polarised): 77 s on 32 vCPUs (AMD EPYC).", "HSE06 single point, 2 runs (80 atoms, spin-polarised, cell with vacuum): 5.2 min (4 k-points) and 11 min (9 k-points) on 16 vCPUs (AMD EPYC).", "Together these used 67 vCPU-hours.", "These runs were for 3 cuts of its faces together."]}}